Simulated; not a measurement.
{"reaction": "[YF₄(H₂O)₃]⁻ + F⁻ ⇌ [YF₅(H₂O)]²⁻ + 2 H₂O", "what": "Binding of F⁻, to give Y(III) with 5 × fluoride, at a net charge of −2", "ligand": {"name": "fluoride", "as_a_neutral_molecule": "HF", "SMILES_without_its_movable_protons,_and_with_its_donors_numbered": "[F-:1]"}, "about": "An equilibrium in water at 25 °C and infinite dilution, of the sort that decides what wet etches, cleans and polishes dissolve and keep in solution. A complex here has one central atom, and is given in its lowest form found, with whatever number of bound waters that has. Ions and ligands are crossed to fill series, so many of these species would really precipitate, polymerise or react further, or form too slowly to be seen, and none of that is considered.", "series": ["Binding of F⁻, to give M(III) with 5 × fluoride, at a net charge of −2", "Binding of L, with a charge of −1, to give Y(III) with 5 × L, at a net charge of −2", "Binding of F⁻, to give Y(III) with n × fluoride, at a net charge of +3 − n"], "method": {"solvent": "There are two models of the water, both inside a continuum. The fuller one gives each solute 12 explicit outer waters, beyond any that are bound to its centre. The other has no outer waters. The continuum has no hydrogen bonds, and hydrates small or highly charged ions too weakly, so without outer waters a reaction that neutralises charge is often too favourable by many powers of ten.", "structures": "The learned potential OrbMol-v2, with a cheap continuum and corrections from DFT, searched the number of bound waters, the donors, the protons' places, the shape and the conformation. The lowest forms were then relaxed in B3LYP-D4 by PySCF, in C-PCM water with SMD's radii, with def2-SVP on H to F, def2-TZVP on heavier atoms (less the main groups' f functions), and diffuse functions on N, chalcogens and halogens. They were ranked by their free energy in ωB97M-V, the main method, less 8 kJ/mol for each bound water, which is our estimate of its gain from outer waters. The lowest was given outer waters, as were any close second and any likely form with one or two more bound waters, which may last only among outer ones. The lowest of those was then taken, by that method and the potential's vibrations, or by DFT's own where those were in doubt. It's used in every method. The model with no outer waters uses the form from which that cluster was begun, which needn't be its own lowest. Except under its clusters, a species is described below as it is with no outer waters.", "outer_waters": "The learned potential searched about 250 arrangements of the outer waters on that form, and B3LYP-D4 relaxed the whole of the likeliest cluster in which the solute keeps its protons and ligands. Its vibrations are from one-sided differences of DFT's forces, less the potential's estimate of their anharmonic error. A solute X has the chemical potential of X(H₂O)₁₂, less that of (H₂O)₁₂ at a twelfth of the liquid's concentration. One minimum so stands for the liquid's many arrangements. Bound waters may come off as it relaxes, which leaves more than 12 outer ones, and those further ones are subtracted at water's own chemical potential. The solute's conformation isn't searched again among the waters, so it may keep an inner hydrogen bond that they would really open. A free ligand, or an ion with only water's ligands, usually has the mean of two or three independent searches. Any CCSD(T) value with outer waters is ωB97M-V's, plus what CCSD(T) changes in the reaction without them, in which each proton is for this counted as H₃O⁺ less H₂O. There is none if a species has another form among the waters.", "free_energies": "All methods share the terms for nuclear motion: a rigid rotor with B3LYP-D4's unscaled harmonic vibrations, from differences of its forces, with Grimme's free-rotor entropy for modes under about 100 cm⁻¹. Small imaginary wavenumbers, which waters' nearly free turns often give, count as real. The terms include the spin's multiplicity and the symmetry number, which for a complex and its clusters is that of its donors on the nearest ideal polyhedron, halved if it's chiral and its ligand isn't. A linear complex has the whole molecule's, if that is larger. Other forms, conformers and orbital degeneracy aren't counted. Solutes are at 1 mol/L, and water is the pure liquid.", "stand_ins": "So it searched again, with a closed-shell element standing in for the centre, for the forms and outer waters of [YF₅(H₂O)]²⁻. DFT relaxed both results with the real element, and the second was taken if it was clearly lower or a new form.", "energies": "Final energies are single points by PySCF, in the def2-TZVPD basis with density fitting, in SMD's continuum of water at 25 °C, with SMD18's radii for Br and I and at least 2 Å for each metal. Elements past Kr have def2's scalar-relativistic core potentials, and there is no other relativity, no spin–orbit coupling and no counterpoise correction. The second continuum is C-PCM, with 1.2 times the van der Waals radii (1.32 Å for H, and at least 2.4 Å for metals) and no surface tensions. The values in a vacuum are on the same structures. There most ions with two or more negative charges don't bind their last electrons, which only the basis holds in. CCSD(T) is a composite estimate of its basis limit in a vacuum, with ωB97M-V's solvation energy added: Hartree–Fock in quadruple zeta, MP2's correlation extrapolated from triple and quadruple zeta (both by PySCF), and Psi4's DLPNO-CCSD(T) less its local MP2 in triple zeta, with its normal cut-offs, but for a tight one on pairs and looser ones on triples. The bases are jun-cc-pV(n+d)Z for H, B to F and Al to Cl, cc-pwCVnZ for the d block, and aug-cc-pwCVnZ less its highest diffuse shell for the heavier p block, with core potentials from Cu on. The d block's outer cores and the heavier p block's d shells are correlated, and other cores are frozen. On 14 small reactions of ours, the local approximation was 0.014 eV (0.6% of their mean size) from canonical CCSD(T) on average, and at most 0.04 eV (3%), and bound every complex a little too weakly.", "water": "With outer waters, a water molecule's chemical potential is the step from (H₂O)₁₂ to (H₂O)₁₃, by the means of about 16 searches of each. Without them, it's that of one molecule in the continuum, at 55.34 mol/L.", "properties": "Charges, spins and Wiberg's bond orders are of ωB97M-V's orbitals in SMD, in intrinsic atomic orbitals that are built on the free atoms' Hartree–Fock orbitals. The frontier levels are that calculation's too, where the lowest empty one is often a diffuse state, and the dipole is about the centre of mass.", "tests": "Of 464 species that were searched again with twice the starts, 13 came out over 14 kJ/mol lower with outer waters, which is 2.5 powers of ten in a constant, and 13 as much higher. The largest fall was 25 kJ/mol. Of 925 searches of outer waters on ions that had several, 1 ended over 25 kJ/mol above their middle one, or the lower of two. Such a stray is left out, but wouldn't be noticed in a complex with a ligand, which nearly always has only one. In 189 reactions with no outer waters, ωB97M-V/def2-QZVPPD was 2.9 kJ/mol from the main method on average (4.2% of their free energies' mean size). In 189 reactions with no outer waters, ωB97M-V by Psi4 was 0.9 kJ/mol from the main method on average (1.3% of their free energies' mean size).", "runs": "The runs below include those on rival forms, whose warnings needn't apply to the forms that are used."}, "results": [{"model": "with 12 outer waters", "equation": "[YF₄(H₂O)₃]⁻ + F⁻ ⇌ [YF₅(H₂O)]²⁻ + 2 H₂O", "known_error": "Against 553 binding constants that were measured, or follow from measured constants, ωB97M-V's values with 12 outer waters were 2.5 powers of ten off on average (50% of their mean size), with a mean error of +1.8. The other methods' average misses were: PBE0-D3(BJ) 3.3, r²SCAN-D4 2.9, CCSD(T) 2.5 (on 131). Between like-charged cases that differ only in the ion or the ligand, the 2741 changes were off by 67% of their measured mean size, and 92% of the 1754 of a power of ten or more had the right sign. Within one oxidation state, the 2708 changes were off by 67% of their measured mean size, and 92% of the 1736 of a power of ten or more had the right sign. The check of ωB97M-V, whose marks were 2 powers of ten, 50% and 85%, was missed. For the 270 with a ligand that we class, like this one, as binding by one donor, the mean error was +0.3, with a standard deviation of 1.9. For the 12 with this case's charges, the mean error was −0.8, with a standard deviation of 2.0. For the 5 with this ion, the mean error was +0.7, with a standard deviation of 1.1. For the 44 with this ligand, the mean error was +0.1, with a standard deviation of 1.5.", "scatter": "Independent searches of one solute's outer waters scatter by about 6 kJ/mol, which here is a standard deviation of about 1.5 in the value.", "log₁₀ K of binding": {"ωB97M-V": -2.4, "PBE0-D3(BJ)": -1.1, "r²SCAN-D4": -3.2, "CCSD(T)": -0.7}, "agreement": "The 4 methods agree in sign, and span 2.5, or 104% of ωB97M-V's value. They share the structures and the model of the water, whose errors aren't in that spread."}, {"model": "with no outer waters", "equation": "[YF₄(H₂O)₃]⁻ + F⁻ ⇌ [YF₅(H₂O)]²⁻ + 2 H₂O", "known_error": "Against 553 binding constants that were measured, or follow from measured constants, ωB97M-V's values with no outer waters were 9.3 powers of ten off on average (185% of their mean size), with a mean error of +9.3. The other methods' average misses were: PBE0-D3(BJ) 10.0, r²SCAN-D4 10.1, LC-ωPBE-D3(BJ) 10.4, CCSD(T) 9.1 (on 188). Between like-charged cases that differ only in the ion or the ligand, the 2741 changes were off by 121% of their measured mean size, and 93% of the 1754 of a power of ten or more had the right sign. Within one oxidation state, the 2708 changes were off by 120% of their measured mean size, and 93% of the 1736 of a power of ten or more had the right sign. The check of ωB97M-V, whose marks were 2 powers of ten, 50% and 85%, was missed. For the 270 with a ligand that we class, like this one, as binding by one donor, the mean error was +6.9, with a standard deviation of 5.1. For the 12 with this case's charges, the mean error was +3.5, with a standard deviation of 5.4. For the 5 with this ion, the mean error was +8.9, with a standard deviation of 4.3. For the 44 with this ligand, the mean error was +14.4, with a standard deviation of 3.7.", "log₁₀ K of binding": {"ωB97M-V": 12.8, "PBE0-D3(BJ)": 13.1, "r²SCAN-D4": 12.6, "LC-ωPBE-D3(BJ)": 13.4, "CCSD(T)": 14.5}, "agreement": "The 5 methods agree in sign, and span 1.9, or 15% of ωB97M-V's value. They share the structures and the model of the water, whose errors aren't in that spread.", "in_another_continuum": {"ωB97M-V in C-PCM": 13.2}}], "free_energy's_parts_kJ_per_mol": {"ωB97M-V energy in a vacuum": 202.5, "ωB97M-V SMD solvation": -249.3, "B3LYP-D4 nuclear motion, with spin and symmetry": -26.3, "total with no outer waters": -73.1, "ωB97M-V change to the model with outer waters": 86.7, "total with 12 outer waters": 13.6}, "species": [{"species": "[YF₄(H₂O)₃]⁻", "spin": "singlet", "coordination_number": 7, "shape": "distorted capped trigonal prismatic", "opposite_each_other": ["F and H₂O", "F and H₂O"], "bonds_to_the_centre": [{"donor": "F", "B3LYP-D4_lengths_Å": [2.139, 2.143, 2.148, 2.253], "ωB97M-V_bond_orders": [0.56, 0.56, 0.54, 0.39]}, {"donor": "H₂O", "B3LYP-D4_lengths_Å": [2.474, 2.586, 2.594], "ωB97M-V_bond_orders": [0.25, 0.2, 0.2]}], "ωB97M-V_charges_e": {"Y": 1.44, "F, on average": -0.68, "H₂O, on average": 0.1}, "most_positive_proton": {"on": "O", "ωB97M-V_charge_e": 0.429, "B3LYP-D4_bond_length_Å": 0.97}, "ωB97M-V_levels_eV": {"highest filled": -11.405, "lowest empty": 0.666}, "ωB97M-V_dipole_D": 10.27, "ωB97M-V_SMD_solvation_energy_kJ_per_mol": -357.9, "CCSD_T1_diagnostic": 0.0139, "B3LYP-D4_zero_point_energy_kJ_per_mol": 201.7, "symmetry_number": 0.5, "searched": {"relaxations by the learned potential": 352, "constitutions ranked by DFT": 20, "forms that DFT began to relax": 10}, "other_forms": [{"form": "[YF₄(H₂O)₂]⁻", "spin": "singlet", "shape": "octahedral", "donors": {"F": 4, "H₂O": 2}, "free_energy_above_it_with_no_outer_waters_kJ_per_mol": {"ωB97M-V": -15.9, "PBE0-D3(BJ)": -19.6, "r²SCAN-D4": -11.3, "LC-ωPBE-D3(BJ)": -22.9}}, {"form": "[YF₄(H₂O)]⁻", "spin": "singlet", "shape": "trigonal bipyramidal", "donors": {"F": 4, "H₂O": 1}, "free_energy_above_it_with_no_outer_waters_kJ_per_mol": {"ωB97M-V": -6.2, "PBE0-D3(BJ)": -16.4, "r²SCAN-D4": -1.9, "LC-ωPBE-D3(BJ)": -18.3}}], "forms_compared_with_outer_waters": {"about": "Each is from its own search, and as DFT left it. Their free energies are by ωB97M-V and the learned potential's vibrations, and are unsure by about 10 kJ/mol. ", "forms": [{"form": "[YF₄(H₂O)₃]⁻", "spin": "singlet", "shape": "capped trigonal prismatic", "donors": {"F": 4, "H₂O": 3}, "free_energy_kJ_per_mol": 0}, {"form": "[YF₄(H₂O)₂]⁻", "spin": "singlet", "shape": "octahedral", "donors": {"F": 4, "H₂O": 2}, "free_energy_kJ_per_mol": 20}]}, "its_clusters_with_outer_waters": [{"hydrogen_bonds_given_to_the_outer_waters": 6, "hydrogen_bonds_taken_from_them": 10, "ωB97M-V_charge_on_them_e": -0.24, "B3LYP-D4_bonds_to_the_centre_Å": {"F": [2.195, 2.211, 2.211, 2.249], "H₂O": [2.414, 2.427, 2.503]}, "ωB97M-V_chemical_potential_less_that_with_no_outer_waters_kJ_per_mol": -68.5}]}, {"species": "F⁻", "spin": "singlet", "ωB97M-V_most_negative_donor's_charge_e": -1.0, "ωB97M-V_levels_eV": {"highest filled": -10.196, "lowest empty": 3.901}, "ωB97M-V_dipole_D": 0.0, "ωB97M-V_SMD_solvation_energy_kJ_per_mol": -358.7, "CCSD_T1_diagnostic": 0.0207, "B3LYP-D4_zero_point_energy_kJ_per_mol": 0.0, "symmetry_number": 1, "its_clusters_with_outer_waters": [{"hydrogen_bonds_given_to_the_outer_waters": 0, "hydrogen_bonds_taken_from_them": 5, "ωB97M-V_charge_on_them_e": -0.36, "ωB97M-V_chemical_potential_less_that_with_no_outer_waters_kJ_per_mol": -73.5}, {"hydrogen_bonds_given_to_the_outer_waters": 0, "hydrogen_bonds_taken_from_them": 4, "ωB97M-V_charge_on_them_e": -0.35, "ωB97M-V_chemical_potential_less_that_with_no_outer_waters_kJ_per_mol": -68.4}, {"hydrogen_bonds_given_to_the_outer_waters": 0, "hydrogen_bonds_taken_from_them": 4, "ωB97M-V_charge_on_them_e": -0.33, "ωB97M-V_chemical_potential_less_that_with_no_outer_waters_kJ_per_mol": -70.5}]}, {"species": "[YF₅(H₂O)]²⁻", "spin": "singlet", "coordination_number": 6, "shape": "octahedral", "opposite_each_other": ["F and F", "F and F", "F and H₂O"], "bonds_to_the_centre": [{"donor": "F", "B3LYP-D4_lengths_Å": [2.149, 2.179, 2.18, 2.184, 2.185], "ωB97M-V_bond_orders": [0.55, 0.49, 0.49, 0.49, 0.49]}, {"donor": "H₂O", "B3LYP-D4_lengths_Å": [2.502], "ωB97M-V_bond_orders": [0.24]}], "ωB97M-V_charges_e": {"Y": 1.41, "F, on average": -0.71, "H₂O": 0.13}, "most_positive_proton": {"on": "O", "ωB97M-V_charge_e": 0.428, "B3LYP-D4_bond_length_Å": 0.971}, "ωB97M-V_levels_eV": {"highest filled": -11.167, "lowest empty": 0.772}, "ωB97M-V_dipole_D": 8.81, "ωB97M-V_SMD_solvation_energy_kJ_per_mol": -904.3, "CCSD_T1_diagnostic": 0.0149, "B3LYP-D4_zero_point_energy_kJ_per_mol": 77.8, "symmetry_number": 4, "searched": {"relaxations by the learned potential": 704, "constitutions ranked by DFT": 26, "forms that DFT began to relax": 22}, "other_forms": [{"form": "[YF₅(H₂O)₂]²⁻", "spin": "singlet", "shape": "pentagonal bipyramidal", "donors": {"F": 5, "H₂O": 2}, "free_energy_above_it_with_no_outer_waters_kJ_per_mol": {"ωB97M-V": 16.0, "PBE0-D3(BJ)": 16.1, "r²SCAN-D4": 8.4, "LC-ωPBE-D3(BJ)": 21.0}}, {"form": "[YF₅]²⁻", "spin": "singlet", "shape": "trigonal bipyramidal", "donors": {"F": 5}, "free_energy_above_it_with_no_outer_waters_kJ_per_mol": {"ωB97M-V": 5.5, "PBE0-D3(BJ)": -1.4, "r²SCAN-D4": 5.1, "LC-ωPBE-D3(BJ)": 0.0}}], "B3LYP-D4_harmonic_wavenumbers_cm⁻¹": "76i 52 73 77 105 111 125 132 136 167 224 252 349 371 376 386 396 424 1573 3762 3838", "B3LYP-D4_atoms_Å": "Y 0.000 0.000 0.000; F -0.762 0.998 1.788; F -1.918 0.326 -0.983; F 1.625 -0.846 1.181; F 0.647 -1.203 -1.704; F 1.001 1.765 -0.709; O -1.191 -2.035 0.837; H -2.010 -2.273 0.375; H -0.680 -2.859 0.888", "forms_compared_with_outer_waters": {"about": "Each is from its own search, and as DFT left it. Their free energies are by ωB97M-V and the learned potential's vibrations, and are unsure by about 10 kJ/mol. ", "forms": [{"form": "[YF₅(H₂O)]²⁻", "spin": "singlet", "shape": "octahedral", "donors": {"F": 5, "H₂O": 1}, "free_energy_kJ_per_mol": 0}, {"form": "[YF₅(H₂O)₂]²⁻", "spin": "singlet", "shape": "capped trigonal prismatic", "donors": {"F": 5, "H₂O": 2}, "free_energy_kJ_per_mol": 26}, {"form": "[YF₅(H₂O)₂]²⁻", "spin": "singlet", "shape": "pentagonal bipyramidal", "donors": {"F": 5, "H₂O": 2}, "free_energy_kJ_per_mol": 32}]}, "its_clusters_with_outer_waters": [{"hydrogen_bonds_given_to_the_outer_waters": 2, "hydrogen_bonds_taken_from_them": 11, "ωB97M-V_charge_on_them_e": -0.46, "B3LYP-D4_bonds_to_the_centre_Å": {"F": [2.147, 2.186, 2.19, 2.203, 2.233], "H₂O": [2.47]}, "ωB97M-V_chemical_potential_less_that_with_no_outer_waters_kJ_per_mol": -70.7}], "the_first_cluster's_B3LYP-D4_atoms_Å": "Y 0.000 0.000 0.000; F -0.517 1.053 1.844; F -2.107 -0.011 -0.645; F 2.055 -0.347 0.673; F 0.436 -1.244 -1.802; F 0.628 1.753 -1.068; O -0.488 -2.099 1.208; H -1.358 -2.392 0.833; H 0.134 -2.841 0.985; O 0.559 0.263 4.215; H 0.209 0.643 3.377; H 0.066 -0.583 4.288; O 1.143 -4.122 0.430; H 2.018 -3.653 0.349; H 1.282 -4.842 1.064; O -2.796 0.099 3.014; H -2.028 0.509 2.561; H -2.402 -0.687 3.439; O -1.706 -0.330 -3.332; H -2.065 -0.123 -2.443; H -0.836 -0.703 -3.093; O 3.001 -1.545 -2.475; H 3.396 -1.960 -1.687; H 2.040 -1.494 -2.257; O 3.368 -2.606 0.264; H 2.890 -1.749 0.394; H 3.821 -2.746 1.128; O -0.606 -3.719 -1.782; H -0.239 -2.812 -1.897; H -0.056 -4.071 -1.052; O 4.329 -2.711 2.893; H 3.834 -1.878 3.107; H 3.866 -3.410 3.379; O -1.041 -2.007 3.901; H -0.801 -2.150 2.953; H -1.059 -2.885 4.310; O 3.000 1.326 -2.345; H 3.076 0.349 -2.379; H 2.143 1.490 -1.891; O 3.053 -0.310 3.149; H 2.740 -0.270 2.215; H 2.223 -0.154 3.659; O -2.732 -2.633 -0.278; H -2.654 -1.679 -0.503; H -2.112 -3.082 -0.898"}], "run_times": ["a search by a learned potential (OrbMol-v2, with a cheap continuum), with single points by B3LYP-D4 in C-PCM water in PySCF, 3 runs (3 to 17 atoms): 18 to 233 s each on 8 vCPUs (AMD EPYC).", "relaxation of the likeliest forms by B3LYP-D4 in C-PCM water, in PySCF, 4 runs (17 to 20 atoms): 147 to 596 s each on 8 vCPUs (AMD EPYC).", "a search by a learned potential (OrbMol-v2, with a cheap continuum), with single points and forces by B3LYP-D4 in C-PCM water in PySCF, 2 runs (18 to 20 atoms): 211 to 302 s each on 8 vCPUs (AMD EPYC).", "relaxation of the likeliest forms by B3LYP-D4 in C-PCM water, in PySCF, 3 runs (3 to 9 atoms): 17 to 394 s each on 4 vCPUs (AMD EPYC, Intel Xeon).", "vibrations by B3LYP-D4 in C-PCM water, in PySCF, 5 runs (3 to 11 atoms): 5 to 275 s each on 4 vCPUs (AMD EPYC, Intel Xeon).", "def2-TZVPD single points in PySCF, in four functionals in SMD water, and in ωB97M-V also in C-PCM and a vacuum, 12 runs (1 to 14 atoms): 8 to 311 s each on 4 vCPUs (AMD EPYC, Intel Xeon).", "vibrations by B3LYP-D4 in C-PCM water, in PySCF, 2 runs (12 to 14 atoms): 116 to 160 s each on 16 vCPUs (AMD EPYC).", "a search for forms with more bound waters by a learned potential (OrbMol-v2, with a cheap continuum), with single points by B3LYP-D4 in C-PCM water in PySCF, 2 runs (18 to 20 atoms): 65 to 82 s each on 8 vCPUs (AMD EPYC).", "a search of outer waters by a learned potential (OrbMol-v2, with a cheap continuum), 9 runs (37 to 56 atoms): 409 to 1,211 s each on 32 vCPUs (AMD EPYC, Intel Xeon).", "relaxation with outer waters by B3LYP-D4 in C-PCM water, in PySCF, 12 runs (37 to 56 atoms): 219 to 1,654 s each on 16 vCPUs (AMD EPYC, Intel Xeon).", "def2-TZVPD single points in PySCF, in three functionals in SMD water, 4 runs (45 to 50 atoms): 730 to 980 s each on 16 vCPUs (AMD EPYC, Intel Xeon).", "def2-TZVPD single points in PySCF, in three functionals in SMD water, 2 runs (54 to 56 atoms): 745 to 799 s each on 32 vCPUs (AMD EPYC).", "vibrations with outer waters by B3LYP-D4 in C-PCM water, in PySCF, 7 runs (37 to 50 atoms): 590 to 1,768 s each on 32 vCPUs (AMD EPYC).", "single point by B3LYP-D4 in C-PCM water, in PySCF (1 atoms): 10 s on 4 vCPUs (AMD EPYC).", "def2-TZVPD single points in PySCF, in three functionals in SMD water, 3 runs (37 atoms): 510 to 528 s each on 8 vCPUs (AMD EPYC).", "a search by a learned potential (OrbMol-v2, with a cheap continuum and a closed-shell stand-in for the centre), with single points by B3LYP-D4 in C-PCM water in PySCF (12 atoms): 93 s on 8 vCPUs (AMD EPYC).", "a search by a learned potential (OrbMol-v2, with a cheap continuum and a closed-shell stand-in for the centre), with single points and forces by B3LYP-D4 in C-PCM water in PySCF (18 atoms): 277 s on 8 vCPUs (AMD EPYC).", "a search of outer waters by a learned potential (OrbMol-v2, with a cheap continuum), with a closed-shell stand-in for the centre, 3 runs (45 to 54 atoms): 1,009 to 1,802 s each on 32 vCPUs (AMD EPYC)."]}